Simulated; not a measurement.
{"formula": "Na3TbAc2S6", "space_group": "C2/m", "property": "refractive index and optical absorption", "method": {"name": "r²SCAN+rVV10 by independent particles, moved to HSE06's gap, without excitons, local fields, phonons or spin–orbit coupling", "program": "our DFT code", "known_error": "We have no test with 4f electrons held in the core, and in our tests on 54 other crystals with direct gaps over 1.2 eV, it missed the refractive index measured below the gap by 3% on average."}, "notes": ["The 4f electrons of Tb are held in the core, so every transition from or to them is missing, and the real crystal can absorb light below these onsets.", "The onsets share the error of HSE06's gap. In our tests on six semiconductors with 4f electrons in the core, HSE06's gap was narrower than the measured one, mostly an edge of absorption, by 0.35 eV on average and by up to 0.6.", "Coordinates of k are in the reciprocal axes of the conventional cell.", "The remaining notes are on the crystal's structure and ground state.", "Tb is calculated as trivalent, with its 4f electrons held in the core, so their moment and levels are left out. Its PAW file is pslibrary's, regenerated with an added f projector that was set by agreement with VASP.", "The gap in r²SCAN+rVV10 is usually too narrow, but the 4f levels that are left out, above all Pr's and Tb's, can really lie inside a wide gap, and make the real one narrower still.", "The ground state's values with spin–orbit coupling are our DFT code's without it, plus the changes that VASP finds in r²SCAN, since our DFT code can't add it with our PAW files that hold 4f electrons in the core."], "values": {"refractive_index_at_long_wavelengths": 2.18, "electronic_permittivity": 4.76, "refractive_index_at_589_nm": 2.28, "refractive_index_at_589_nm_by_polarisation": {"at 37° from c": 2.2, "along b": 2.32, "at 47° from a": 2.32}, "birefringence_at_long_wavelengths": 0.107, "birefringence_at_589_nm": 0.127, "abbe_number": 16, "onset_of_direct_absorption_at_1_per_μm_eV": 3.85, "onset_above_band_gap_eV": 0.45, "onset_of_direct_absorption_at_10_per_μm_eV": 3.96, "direct_absorption_at_589_nm_per_μm": 0, "efficiency_of_an_ideal_solar_cell_0.5_μm_thick_by_direct_absorption_percent": 0.2}, "structure": {"cell": {"a": 18.036, "b": 4.211, "c": 8.216, "beta": 100.61}, "sites": [["Na", "2a", 0, 0, 0], ["Na", "4i", 0.3392, 0, 0.6727], ["Tb", "2c", 0, 0, 0.5], ["Ac", "4i", 0.3346, 0, 0.1769], ["S", "4i", 0.1567, 0, 0.569], ["S", "4i", 0.1664, 0, 0.0794], ["S", "4i", 0.5, 0, 0.2727]], "relaxed_in": "r²SCAN+rVV10", "starting_structure": "a calculated one from the Alexandria database"}, "ground_state": {"method": "r²SCAN+rVV10", "program": "our DFT code", "energy_above_hull_meV_per_atom": 24, "magnetic_order_without_4f_moments": "none"}, "notes_on_the_results": {"notes": ["Every transition is moved up by 0.55 eV, which makes the least direct gap 3.54 eV, as in HSE06. The band gap in HSE06 is 3.41 eV, and without phonons nothing is absorbed between the two.", "The transition across r²SCAN+rVV10's least direct gap, at the zone-boundary point k = (1, 0, 0), is forbidden or nearly so: its Kane energy 2|p|²/m is under 0.01 eV. The first transition at that point whose mean Kane energy is 1 eV or more lies 0.35 eV higher.", "Direct absorption that is under 1 per μm, but can still matter in a thick piece, begins at the least direct gap of 3.54 eV.", "The polarisations' onsets lie close together: their spread, from where one reaches 1 per μm to where all do, is 0.04 eV.", "Up to 11 eV, the mean ε₂, smoothed by 0.1 eV, has peaks of 5.0 at 4.7 eV and 8.1 at 7.4 eV."]}, "run_times": {"this_property": ["Our DFT code, HSE06 single point with band energies (12 atoms, 36 k-points, bands at 8 k-points): 4.8 min on 16 vCPUs (AMD EPYC).", "Our DFT code, r²SCAN+rVV10 single point with independent-particle optics, 2 runs (12 atoms, 60 k-points): 31 s (1 k-point for the optics, 54 empty bands) and 9.5 min (85 empty bands, k·p interpolation between the k-points) on 4 vCPUs (AMD EPYC).", "Together these used 1.9 vCPU-hours."]}}